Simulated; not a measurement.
{"formula": "BaCuSF", "space_group": "P4/nmm", "property": "the gap in a hybrid whose exact exchange follows the crystal's screening at every distance", "method": {"name": "a range-separated dielectric-dependent hybrid, starting from the crystal as relaxed in r²SCAN", "program": "dft", "run_in": "DD-RSH-CAM with spin–orbit coupling", "in_general": "DD-RSH-CAM (Chen et al., 2018, Phys. Rev. Materials 2, 073803) has full exact exchange at short range, and at long range a share 1/ε∞, by r²SCAN. Elements beyond Ni bring spin–orbit coupling, except beside some lanthanides. Zero-point motion is omitted. On 37 semiconductors without O or Cu, at measured cells, its mean error was 0.16 eV, and plain HSE06's 0.22. Many oxides' gaps are 0.5 to 1 eV too wide. The DFT code gives the permittivity, the screening and the levels. Our own scripts fit the range, and find the band edges, taking levels between the k-mesh's points from a like hybrid of shorter range.", "caveats": ["In our tests DD-RSH-CAM gives Cu₂O its measured gap, but makes those of CuCl, CuBr and CuI 0.5 to 0.8 eV too wide."]}, "notes": ["The DFT code calculated the crystal as relaxed in r²SCAN, with no atom moved, and made its orbitals self-consistent in the dielectric-dependent hybrid DD-RSH-CAM. Here its share of exact exchange falls from 100% at short range to 19.8% at long range, and the rest is PBE's. The share is half way down when two electrons are 0.36 Å apart.", "In our tests DD-RSH-CAM gives Cu₂O its measured gap, but makes those of CuCl, CuBr and CuI 0.5 to 0.8 eV too wide."], "structure": {"origin_choice": 2, "cell": {"a": 4.092, "c": 9.071}, "sites": [["Ba", "2c", 0.25, 0.25, 0.3209], ["Cu", "2a", 0.75, 0.25, 0], ["S", "2c", 0.25, 0.25, 0.8568], ["F", "2b", 0.75, 0.25, 0.5]], "relaxed_in": "r²SCAN", "starting_structure": "a calculated one from the Materials Project"}, "values": {"band_gap_by_DD-RSH-CAM_in_eV": 3.74, "excess_of_the_least_direct_gap_over_the_band_gap_by_DD-RSH-CAM_in_eV": 0, "electronic_permittivity_by_r²SCAN": 5.06, "inverse_range_of_the_screening_in_Å⁻¹": 1.32}, "notes_on_the_results": {"notes": ["The share at long range is the inverse of the electronic permittivity, which by perturbation theory in r²SCAN is 5.06, the mean of the principal values 4.08, 5.56 and 5.56.", "The inverse range, μ = 1.32 Å⁻¹, is fitted to the screening, as calculated at 610 wavevectors in the random-phase approximation on r²SCAN's bands.", "Band gap in DD-RSH-CAM, with spin–orbit coupling: 3.74 eV, direct, at Γ. Without the coupling the band gap is 3.75 eV."]}, "run_times": {"this_calculation": ["r²SCAN DFPT permittivity and Born charges with their ground state (8 atoms, 100 k-points, further k-points of its own for the field's response): 39 s on 4 vCPUs (AMD EPYC).", "RPA@r²SCAN dielectric matrix at one q-point with its ground state (8 atoms, 4 k-points, 634 empty bands, 150 eV screening cutoff): 11 s on 16 vCPUs (Intel Xeon).", "DD-RSH-CAM single point (8 atoms, 64 k-points): 23 s on 16 vCPUs (AMD EPYC).", "r²SCAN+SOC single point with band energies (8 atoms, 75 k-points, with a search for the band edges over many further k-points): 8 s on 16 vCPUs (Intel Xeon).", "DD-RSH-CAM+SOC single point (8 atoms, 64 k-points): 2.8 min on 16 vCPUs (Intel Xeon).", "Together these used 59 vCPU-minutes."]}}